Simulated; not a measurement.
{"formula": "YScAu4Al2", "space_group": "R-3m", "property": "orbital make-up of the electronic states", "method": {"name": "r²SCAN, with Löwdin's projections of the states", "program": "our DFT code", "known_error": "In our tests on 61 crystals, our DFT code and VASP agreed within 0.05 eV on a centre and 1 point on a share nine times in ten, but another choice of orbitals often changes a share by 10 to 60% of itself, and typically moves a centre by 0.1 eV, or by 0.3 for an early metal's d and 0.7 for a metal's p."}, "notes": ["Our DFT code projects the states on free atoms' orbitals, made orthogonal by Löwdin's method, and our own script averages over energy, so counts and shares are approximate.", "A shell's centre is the mean energy of the middle 80% of its filled states, over all its element's atoms, and its marks are the means around their 10% and 90% points. Its count includes its share of the bonds, so a formally empty shell has one too.", "Energies are from the Fermi level, and states are counted down to −12 eV, or −17 for Y 4d, Sc 3d and Al 3p. A shell may have gaps between its marks, so its centre is a mean and needn't be a level. Weight in a distant band can pull a mark far out, and the centre too.", "Densities of states are of both spins, and are converged to about 5%, except beside narrow peaks and in dips. Those at the Fermi level are averaged over about 0.1 eV, so beside a steep edge they take in its tail.", "The rest of the states lies in shells that aren't named, such as most elements' outer s, or in no orbital, as between the atoms. Most metals' empty p shells aren't projected on, so their neighbours' counts and shares take in part of that weight.", "The d shells of Y and Sc are wide enough to take in part of the neighbours' states, so their weight in the filled states and at the Fermi level can be too high.", "These states are calculated without spin–orbit coupling, which would split Au 5d."], "values": {"filled_shells": {"Y 4d": {"electrons_per_atom": 2.2, "centre_eV": -2.83, "lower_mark_eV": -6.6, "upper_mark_eV": -0.3}, "Sc 3d": {"electrons_per_atom": 2.0, "centre_eV": -2.88, "lower_mark_eV": -6.7, "upper_mark_eV": -0.3}, "Au 5d": {"electrons_per_atom": 9.6, "centre_eV": -5.3, "lower_mark_eV": -6.5, "upper_mark_eV": -3.9}, "Al 3p": {"electrons_per_atom": 2.6, "centre_eV": -3.51, "lower_mark_eV": -7.0, "upper_mark_eV": -0.5}}, "states_at_the_fermi_level_per_eV_per_atom": 0.37, "mean_states_per_eV_per_atom_in_ranges_from_the_fermi_level": {"−1.5 to 0 eV": 0.42, "−0.3 to 0 eV": 0.41, "0 to 0.3 eV": 0.35, "0 to 1.5 eV": 0.34}, "shares_at_the_fermi_level_percent": {"Al 3p": 26, "Y 4d": 23, "Sc 3d": 19, "Au 5d": 11, "the rest": 20}, "states_at_the_fermi_level_per_eV_per_atom_of_its_element": {"Y 4d": 0.68, "Sc 3d": 0.58, "Au 5d": 0.085, "Al 3p": 0.39}}, "structure": {"cell": {"a": 4.565, "c": 24.975}, "sites": [["Y", "3a", 0, 0, 0], ["Sc", "3b", 0, 0, 0.5], ["Au", "6c", 0, 0, 0.1233], ["Au", "6c", 0, 0, 0.3901], ["Al", "6c", 0, 0, 0.2434]], "relaxed_in": "r²SCAN", "starting_structure": "a calculated one from the Alexandria database"}, "ground_state": {"method": "r²SCAN", "program": "our DFT code", "energy_above_hull_meV_per_atom": 71, "magnetic_order": "none"}, "notes_on_the_results": {"notes": ["Within 1.5 eV of the Fermi level the density of states, per eV and atom and averaged over about 0.1 eV, is highest (0.51) at the upper end of that range. Within 1.5 eV of the Fermi level it is lowest (0.23) at +1.15 eV."]}, "run_times": {"this_property": ["Our DFT code, r²SCAN single point with density of states (8 atoms, 9×9×9 k-mesh, 17×17×17 k-mesh for the density of states): 41 s on 16 vCPUs (Intel Xeon)."]}}